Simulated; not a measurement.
{"formula": "Nb3Mn7FeIn", "space_group": "P3m1", "property": "electric field gradients and quadrupole couplings", "method": {"name": "r²SCAN", "program": "dft", "known_error": "In our tests on 74 crystals, none a known magnet or with a U, 83 quadrupole couplings lay typically 10% from the measured ones, but small ones can be far off, and in four salts with nearly degenerate d orbitals Fe's Mössbauer splittings were mostly 1.6 to 3 times too large."}, "notes": ["The gradients are for atoms at rest. Vzz is the tensor's principal value of largest size. A coupling is the size of eQVzz/h, for the isotope's tabulated quadrupole moment Q (Stone, IAEA, INDC(NDS)-0833, 2021). A site's number counts its element's sites in the structure's order.", "Spin–orbit coupling is left out, which can move the gradients at and beside In. In our tests it moved some heavy elements' by next to nothing, and Bi's in Bi₂Se₃ by over half.", "The remaining notes are on the crystal's structure and ground state.", "r²SCAN puts the magnetic metals Cr, Fe and Co too low in energy beside many of their compounds, so one that has been made can seem unstable, most of all where that element is among its competing phases.", "A non-collinear magnetic order, of which none was calculated, may be lower.", "r²SCAN can give a metal moments that are too large, or that the real one lacks, and can choose the wrong order.", "r²SCAN's large moments on Mn made several metals' volumes over 5% too large in our tests."], "caution": "The crystal's structure or ground state is in some doubt; see the notes after the results.", "structure": {"cell": {"a": 4.98, "c": 8.062}, "sites": [["Nb", "1a", 0, 0, 0], ["Nb", "1a", 0, 0, 0.3539], ["Nb", "1b", "1/3", "2/3", 0.4915], ["Mn", "1c", "2/3", "1/3", 0.9179], ["Mn", "3d", 0.4981, 0.5019, 0.1831], ["Mn", "3d", 0.8373, 0.1627, 0.6629], ["Fe", "1c", "2/3", "1/3", 0.4233], ["In", "1b", "1/3", "2/3", 0.8651]], "relaxed_in": "r²SCAN", "starting_structure": "a calculated one, made by putting other elements into a structure from the Materials Project or the Crystallography Open Database and relaxing it with the learned potential PET-OMat"}, "values": {"sites": {"Nb1": {"Vzz_1e21_V_per_m2": 1.66, "asymmetry": 0.59, "isotope": "93Nb", "quadrupole_coupling_size_MHz": 12.9, "highest_NQR_line_MHz": 2.08}, "Nb2": {"Vzz_1e21_V_per_m2": -0.42, "asymmetry": 0.74, "isotope": "93Nb", "quadrupole_coupling_size_MHz": 3.26, "highest_NQR_line_MHz": 0.518}, "Nb3": {"Vzz_1e21_V_per_m2": 1.86, "asymmetry": 0.78, "isotope": "93Nb", "quadrupole_coupling_size_MHz": 14.4, "highest_NQR_line_MHz": 2.27}, "Mn1": {"Vzz_1e21_V_per_m2": -3.89, "asymmetry": 0.01, "isotope": "55Mn", "quadrupole_coupling_size_MHz": 31.0, "highest_NQR_line_MHz": 9.3}, "Mn2": {"Vzz_1e21_V_per_m2": 2.6, "asymmetry": 0.63, "isotope": "55Mn", "quadrupole_coupling_size_MHz": 20.8, "highest_NQR_line_MHz": 5.84}, "Mn3": {"Vzz_1e21_V_per_m2": -3.55, "asymmetry": 0.54, "isotope": "55Mn", "quadrupole_coupling_size_MHz": 28.4, "highest_NQR_line_MHz": 8.1}, "Fe": {"Vzz_1e21_V_per_m2": -2.79, "asymmetry": 0.19}, "In": {"Vzz_1e21_V_per_m2": 2.69, "asymmetry": 0.2, "Vzz_axis": "at right angles to c", "isotope": "115In", "quadrupole_coupling_size_MHz": 50.2, "highest_NQR_line_MHz": 8.34}}}, "ground_state": {"method": "r²SCAN", "program": "dft", "energy_above_hull_meV_per_atom": 51, "magnetic_order": "antiferromagnetic"}, "notes_on_the_results": {"notes": ["By Löwdin's projections, In's p orbital along the axis of Vzz holds 0.95 electrons, and the two across it 0.97 each on average. These counts move charge from anions to cations, so they compare only between sites with like neighbours, and to about 0.03 electron. In our tests an imbalance of under 0.2 electron followed the gradient poorly.", "At Nb1, Nb2, Nb3, Mn1, Mn2, Mn3 and Fe, a coarser mesh of k-points may change the gradient by up to a quarter, or by 0.04 × 10²¹ V/m² where it is small.", "The gradients are those of the magnetic state, whose order, uneven filling of the orbitals or slight distortion can give a site a gradient or an asymmetry that the structure's symmetry forbids. Where it makes a site's atoms differ, the largest is given. Vzz runs from +1.76 to +2.60 at Mn2 and from −3.55 to −3.09 at Mn3. An NQR line leaves out the hyperfine field of that order, which would split it.", "The remaining notes are on the crystal's structure and ground state.", "In its magnetic order, a distortion strains the crystal by up to 0.9% and shifts atoms by up to 0.04 Å, which is averaged out in the structure that is given."]}, "run_times": {"this_property": ["r²SCAN single point with electric field gradients, 2 runs (24 atoms, spin-polarised): 2.8 min (240 k-points) and 9.6 min (540 k-points) on 16 vCPUs (AMD EPYC).", "r²SCAN single point (24 atoms, 240 k-points, spin-polarised): 2.8 min on 16 vCPUs (AMD EPYC).", "Together these used 4.1 vCPU-hours."]}}